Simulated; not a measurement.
{"formula": "Fe4CoGe2", "space_group": "R-3m", "property": "plasma frequency and Fermi velocity", "method": {"name": "r²SCAN", "program": "The DFT code and BoltzTraP2 26.3.1", "known_error": "In our tests on 28 metals, its plasma frequencies missed the measured ones by 13% in the median and were mostly too high, most of all in the magnets Fe and FeSn, at 1.7 and 2.6 times the measured."}, "notes": ["BoltzTraP2 interpolated the bands from 663 irreducible k-points. The sums over the Fermi surface are at 300 K, without spin–orbit coupling. The plasma frequency is Drude's, unscreened. All electrons are taken to have one mean free path λ, which isn't calculated. Correlations that make electrons heavier are left out.", "These are the figures of the magnetic order that is given, and can change much with that order.", "The remaining notes are on the crystal's structure and ground state.", "r²SCAN puts the magnetic metals Cr, Fe and Co too low in energy beside many of their compounds, so one that has been made can seem unstable, most of all where that element is among its competing phases.", "r²SCAN can give a metal moments that are too large, or that the real one lacks, and can choose the wrong order."], "structure": {"cell": {"a": 4.052, "c": 17.918}, "sites": [["Fe", "6c", 0, 0, 0.1363], ["Fe", "6c", 0, 0, 0.4324], ["Co", "3a", 0, 0, 0], ["Ge", "6c", 0, 0, 0.2768]], "relaxed_in": "r²SCAN", "starting_structure": "a calculated one from the Alexandria database"}, "values": {"plasma_frequency_eV": 5.39, "rms_fermi_velocity_1e5_m_per_s": 5.11, "resistivity_times_mean_free_path_1e-16_ohm_m2": 10.9, "lowest_plasma_frequency_eV": 4.85, "highest_plasma_frequency_eV": 5.64, "resistivity_times_mean_free_path_along_best_axis_1e-16_ohm_m2": 9.59, "resistivity_times_mean_free_path_along_worst_axis_1e-16_ohm_m2": 15.1, "spin_polarisation_of_current_percent": 77}, "ground_state": {"method": "r²SCAN", "program": "dft", "energy_above_hull_meV_per_atom": 100, "magnetic_order": "ferromagnetic"}, "notes_on_the_results": {"notes": ["The plasma frequency is 5.64 eV in the ab plane and 4.85 along c, with a root mean square of 5.39.", "The resistivity times λ is 9.59 × 10⁻¹⁶ Ω m² in the ab plane and 15.1 along c, with a harmonic mean of 10.9.", "The mean plasma frequency is 5.07 eV for the majority spin and 1.84 eV for the minority spin, which add in squares. In these sums the two spins have 0.18 and 0.34 states per eV and atom, with root-mean-square velocities of 8.17 and 2.15 × 10⁵ m/s. With one relaxation time, the current's spin polarisation is 77%, in favour of the majority spin."]}, "run_times": {"this_property": ["r²SCAN single point with band energies, 5 runs (7 atoms, 1,350 k-points, spin-polarised): from 13 s (bands at 98 k-points) to 23 s (bands at 663 k-points) on 16 vCPUs (AMD EPYC), summing to 90 s.", "BoltzTraP2, band interpolation and Boltzmann transport, 3 runs (7 atoms, 11 bands): from 19 s (264 irreducible k-points) to 25 s (663 irreducible k-points) on 4 vCPUs (Intel Xeon), summing to 67 s.", "Together these used 28 vCPU-minutes."]}}